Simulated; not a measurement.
{"formula": "RbCl", "space_group": "Fm-3m", "property": "sound speeds, the Debye temperature, and rough estimates of the thermal conductivity", "method": {"name": "Christoffel's equation for sound, starting from the crystal as relaxed in LDA", "program": "dft", "run_in": "LDA", "by_quantity": ["Debye temperature, longitudinal speed of sound, transverse speed of sound: LDA, from the elastic constants"], "in_general": "The elastic constants, from strained cells in the ground state's own method, give the speeds and the Debye temperature. Cahill's model gives the conductivity of a glass, and Slack's formula a rough one for the crystal, with no scattering calculated and the anharmonicity guessed from Poisson's ratio. In our test on 51 measured crystals, with r²SCAN's elastic constants, Slack's was typically off by a factor of 2.6, either way. The ground state's own program gives the stresses. Our own scripts fit the elastic constants to them, and apply the published formulas."}, "structure": {"cell": {"a": 6.377}, "sites": [["Rb", "4a", 0, 0, 0], ["Cl", "4b", 0.5, 0.5, 0.5]], "relaxed_in": "LDA", "starting_structure": "a measured one from the Crystallography Open Database"}, "values": {"longitudinal_sound_speed_of_a_polycrystal_in_km/s": 3.36, "shear_sound_speed_of_a_polycrystal_in_km/s": 1.78, "Debye_mean_of_the_sound_speeds_in_km/s": 1.85, "highest_sound_speed_in_any_direction_in_km/s": 4.16, "lowest_sound_speed_in_any_direction_in_km/s": 1.25, "acoustic_impedance_of_a_polycrystal_in_MRayl": 10.4, "Debye_temperature_from_the_elastic_constants_in_K": 173, "least_lattice_thermal_conductivity_at_300_K_by_Cahill's_model_in_W/(m_K)": 0.37, "lattice_thermal_conductivity_at_300_K_by_Slack's_formula_in_W/(m_K)": 2.0}, "notes_on_the_results": {"notes": ["Sound, from the elastic constants by the DFT code's LDA: in a polycrystal 3.36 km/s lengthwise and 1.78 in shear, from a bulk modulus of 21.9 GPa, a shear modulus of 9.8 GPa and a density of 3.10 g/cm³. Its acoustic impedance is 10.4 MRayl.", "The three waves' speeds in km/s are 4.16, 1.25 and 1.25 along a. Over all directions they range from 1.25 to 4.16.", "Debye temperature: 173 K, from a mean speed of 1.85 km/s, which is over the single crystal's directions and weights the slowest waves most.", "Cahill's model gives 0.37 W/(m K) at 300 K for the conductivity that its lattice would have as a glass, which is roughly the least that it could have.", "Slack's formula gives 2 W/(m K) at 300 K, for 2 atoms in the primitive cell and a Grüneisen parameter of 1.81, which is only guessed from Poisson's ratio, 0.31. No scattering of phonons was calculated."]}, "run_times": {"this_calculation": ["LDA relaxation in a fixed cell for the elastic constants, 2 runs (2 atoms, 7×7×7 k-mesh, 1 step): 2 s each on 4 vCPUs (Intel Xeon)."]}}